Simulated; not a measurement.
{"formula": "Hf2SnC", "space_group": "P6_3/mmc", "property": "the elastic constants, and the bulk, shear and Young's moduli, in a hybrid", "method": {"name": "small strains in a hybrid, starting from the crystal as relaxed in HSEsol", "program": "dft", "run_in": "HSEsol", "as_run": ["The DFT code strained the relaxed crystal in HSEsol. Its stresses are corrected for a coarse k-mesh by runs of r²SCAN. r²SCAN has next to no gap there, so that correction is rough."], "in_general": "The crystal is strained slightly along each independent direction, in the hybrid that relaxed it and its own magnetic order. Each cell's atoms are relaxed on a coarse k-mesh, and r²SCAN's change of stress on a fine one corrects for that, except in a magnetic or correlated insulator, or where a strain nearly closes r²SCAN's gap. The moduli are Hill's means at 0 K. The DFT code relaxes the crystal and each strained cell's atoms, and gives the stresses. Our own scripts combine them and fit the constants.", "caveats": ["Those differ slightly, which adds to the error of any difference between the runs, and can by itself fail a check."]}, "caution": "Some of these results are doubtful; see the notes after them.", "structure": {"cell": {"a": 3.291, "c": 14.431}, "sites": [["Hf", "4f", "1/3", "2/3", 0.5851], ["Sn", "2c", "1/3", "2/3", 0.25], ["C", "2a", 0, 0, 0]], "relaxed_in": "HSEsol", "starting_structure": "a calculated one from the Materials Project"}, "values": {"bulk_modulus_in_GPa": 157, "shear_modulus_in_GPa": 98, "Young's_modulus_in_GPa": 243}, "notes_on_the_results": {"notes": ["The DFT code strained the relaxed crystal in HSEsol. Its stresses are corrected for a coarse k-mesh by runs of r²SCAN. r²SCAN has next to no gap there, so that correction is rough.", "Elastic constants in GPa (atoms relaxed under strains of about 2%, x along a and y in the plane of a and b): C₁₁ = 276, C₁₂ = 74.1, C₁₃ = 112, C₃₃ = 269, C₄₄ = 110.", "A polycrystal, by Hill's mean: bulk modulus 157 GPa, shear modulus 97.8 GPa, Young's modulus 243 GPa, Poisson's ratio 0.24.", "With 128 k-points on the coarse mesh in place of 98, the bulk and shear moduli are 157 and 99.2 GPa, and single strains' stiffnesses move by up to 3%.", "Held at the hybrid's lattice and not its own, and with its atoms relaxed, r²SCAN gives a bulk modulus of 164 GPa and a shear modulus of 100 GPa."], "on_the_method": {"caveats": ["With 128 k-points on the coarse mesh in place of 98, the bulk and shear moduli are 157 and 99.2 GPa, and single strains' stiffnesses move by up to 3%."]}}, "run_times": {"this_calculation": ["r²SCAN relaxation in a fixed cell for the elastic constants, 5 runs (8 atoms, 2,205 k-points): from 26 s (3 steps) to 2.0 min (4 steps) on 16 vCPUs, summing to 5.7 min.", "HSEsol relaxation in a fixed cell for the elastic constants, 4 runs (8 atoms, 98 k-points): from 75 s (3 steps) to 3.8 min (4 steps) on 16 vCPUs, summing to 10 min.", "r²SCAN single point for the elastic constants, 8 runs (8 atoms): from 4 s (98 k-points) to 7 s (128 k-points) on 4 vCPUs (AMD EPYC), summing to 44 s.", "r²SCAN single point for the elastic constants, 2 runs (8 atoms, 2,205 k-points): 20 to 21 s each on 4 vCPUs (AMD EPYC).", "r²SCAN single point for the elastic constants, 2 runs (8 atoms, 2,205 k-points): 30 to 37 s each on 16 vCPUs.", "HSEsol single point for the elastic constants, 4 runs (8 atoms, 128 k-points): 31 to 62 s each on 16 vCPUs (AMD EPYC), summing to 3.2 min.", "Together these used 5.6 vCPU-hours."]}}